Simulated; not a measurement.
{"material": "amorphous Sn₅₄Zn₂₃Zr₁₄W₉ oxide", "family": "amorphous oxide semiconductors", "design": {"base": "Sn", "second": "Zr", "second_percent": 14, "third": "Zn", "third_percent": 23, "fourth": "W", "fourth_percent": 9}, "nominal_atomic_percent": {"O": 65.03, "Sn": 18.88, "W": 3.15, "Zn": 8.04, "Zr": 4.9}, "method": "One cell of this glass, which learned potentials quenched from the melt and DFT then relaxed. One cell's values scatter about the glass's. Springs kept the hot anions from pairing. So fast a quench leaves more disorder than a real glass has, and the composition may really crystallise or unmix. VASP then calculated the cells in r²SCAN+rVV10 at one k-point, without spin. A cell counts as relaxed if no force is over 0.15 eV/Å. A learned potential proposes how the ions follow a strain or a field, and directions in which it slides are pinned. That can leave one cell's modulus a fifth too high. The moduli are Voigt's averages, an upper bound. Neighbours are counted within 1.32 times the cation's usual distance to its three nearest anions, and their means are over the cations. The mean bond length averages each kind of bond's median. The formation energy is from the elements' crystals and molecules, whose runs had their own cutoff and k-meshes, with no correction. The electrons' responses are plain r²SCAN's. ε∞ is from our DFT code, by perturbation theory on a 3×3×3 mesh, with the cells as VASP had relaxed them. The ions' part of κ is VASP's, with Born charges from a finite field at one k-point. The spectrum is VASP's, of independent electrons on a 3×3×3 mesh, with the empty bands raised by HSE06's shift. Tauc's line is fitted where α is 30,000 to 200,000 per cm, and no gap is given where it ends well below the cells' lowest transitions. The index is at 633 nm, from our DFT code's ε∞, with that spectrum's dispersion.", "check_against_measurements": {"summary": "Against measurements on dense films and bulk glasses of oxides and oxynitrides, this method's mean error, and its root-mean-square error in a change, were: density 1% low and 5% (45 cases); Young's modulus 18% low and 21% (29 cases); index 1% high and 3% (34 cases); dielectric constant κ 3% low and 37% (76 cases); Tauc gap 13% low and 23% (31 cases, and 1 with no value). Over amorphous materials of all sorts, they were 1% high and 2% for 50 bond lengths, and 1% high and 13% for 53 coordination numbers. No formation energy or thermal conductivity was compared. Those cases had ε∞ from VASP's finite field at one k-point, so the index and κ with our DFT code's ε∞ haven't been compared with measurements.", "properties": {"density": {"bar": "met", "least_change_taken_as_resolved": "12%"}, "Young's modulus": {"bar": "missed, with an error in a change of 21% (23% among films), against a bar of 11% and 64% for predicting no change", "least_change_taken_as_resolved": "26%"}, "refractive index": {"bar": "missed, with an error in a change of 4.1% among films, against a bar of 3.5% and 19% for predicting no change", "least_change_taken_as_resolved": "7%"}, "dielectric constant κ": {"bar": "missed, with an error in a change of 37% (45% among films), against a bar of 15% and 90% for predicting no change", "least_change_taken_as_resolved": "57%"}, "mean bond length": {"bar": "missed, with an error in a change of 2.7% among films, against a bar of 2% and 22% for predicting no change", "least_change_taken_as_resolved": "4%"}, "mean coordination number": {"bar": "missed, with an error in a change of 13% (15% among films), against a bar of 10% and 69% for predicting no change", "least_change_taken_as_resolved": "17%"}}}, "atoms_in_the_cell": {"O": 65, "Sn": 19, "W": 3, "Zn": 8, "Zr": 5}, "density_g_per_cm3": 6.283, "youngs_modulus_gpa": 101.457, "mean_coordination": 5.714, "mean_bond_length_angstrom": 2.055, "formation_energy_ev_per_atom": -2.053, "static_dielectric_constant": 16.693, "refractive_index": 2.124, "bulk_modulus_gpa": 95.665, "shear_modulus_gpa": 38.337, "electronic_dielectric_constant": 4.316, "hse06_gap_between_levels_at_gamma_ev": 3.142, "failures": [], "structure_from_the_learned_potential": {"cubic_cell_side_angstrom": 10.863, "positions_angstrom": {"O": [[0.748, 3.781, 5.878], [6.111, 7.867, 8.414], [10.531, 1.006, 9.082], [9.204, 9.5, 2.338], [3.89, 7.278, 6.54], [4.862, 10.144, 9.257], [9.942, 7.405, 4.197], [4.251, 4.413, 10.371], [8.606, 7.336, 6.974], [0.014, 9.22, 7.396], [6.184, 2.77, 3.752], [0.848, 5.848, 3.163], [7.525, 6.654, 0.284], [10.841, 9.58, 0.292], [10.642, 1.004, 6.615], [4.473, 7.365, 3.46], [3.785, 4.541, 5.013], [7.139, 3.478, 0.33], [8.837, 8.148, 9.3], [1.169, 8.804, 2.996], [5.97, 5.308, 2.059], [0.481, 7.519, 9.513], [1.162, 4.282, 8.325], [2.955, 7.711, 9.43], [8.187, 9.07, 5.208], [0.154, 6.466, 6.893], [5.29, 9.723, 6.64], [9.923, 7.171, 1.236], [8.225, 10.562, 10.51], [9.144, 4.871, 5.833], [4.503, 2.143, 9.278], [1.721, 4.823, 10.701], [3.025, 9.76, 4.606], [2.345, 1.585, 5.162], [1.574, 7.066, 1.008], [9.767, 5.717, 8.922], [6.541, 9.036, 1.128], [4.956, 1.782, 6.431], [7.461, 7.34, 3.131], [7.715, 0.896, 2.461], [3.347, 4.414, 2.26], [7.28, 1.963, 9.222], [8.305, 10.365, 7.495], [7.949, 2.042, 6.218], [3.192, 9.681, 1.121], [9.795, 4.563, 0.909], [9.695, 1.628, 0.937], [2.425, 1.861, 7.872], [1.879, 2.213, 0.039], [6.548, 4.969, 5.21], [8.53, 4.793, 3.325], [1.12, 3.152, 3.266], [3.672, 1.23, 2.736], [9.553, 3.343, 7.938], [5.695, 1.021, 0.886], [1.882, 10.574, 9.72], [4.498, 7.189, 0.516], [2.898, 10.107, 7.368], [0.971, 0.63, 2.066], [5.767, 10.06, 3.749], [6.419, 5.109, 8.212], [10.711, 0.047, 4.323], [3.976, 4.258, 7.614], [9.546, 2.411, 3.886], [6.282, 7.388, 5.704]], "Sn": [[7.13, 8.88, 6.978], [1.152, 0.169, 7.866], [7.845, 5.03, 1.412], [5.803, 7.34, 1.965], [0.446, 1.972, 4.904], [7.634, 1.428, 0.378], [7.883, 3.393, 4.824], [5.161, 5.654, 6.583], [1.84, 8.764, 10.7], [0.468, 0.709, 0.026], [4.354, 0.631, 7.892], [3.255, 5.74, 0.764], [4.619, 8.679, 4.928], [2.502, 10.416, 2.869], [5.678, 1.028, 2.928], [9.725, 0.561, 2.685], [3.344, 2.918, 6.194], [0.021, 5.854, 10.655], [4.161, 8.53, 8.168]], "W": [[10.592, 4.583, 7.24], [0.112, 7.431, 2.756], [10.166, 7.657, 8.057]], "Zn": [[2.203, 4.723, 3.891], [5.082, 4.398, 3.478], [2.458, 2.575, 1.904], [9.702, 10.115, 5.802], [10.353, 3.983, 2.7], [5.026, 10.101, 0.318], [7.316, 6.571, 9.22], [7.556, 9.353, 3.385]], "Zr": [[5.885, 3.57, 9.447], [8.112, 6.603, 4.917], [8.743, 1.393, 7.904], [8.577, 8.831, 0.428], [2.675, 3.356, 9.441]]}}, "structure_relaxed_by_dft": {"cubic_cell_side_angstrom": 10.845, "positions_angstrom": {"O": [[0.798, 3.754, 5.892], [6.111, 7.832, 8.399], [10.516, 0.992, 9.062], [9.232, 9.425, 2.341], [3.876, 7.262, 6.546], [4.88, 10.126, 9.254], [9.917, 7.425, 4.204], [4.241, 4.43, 10.345], [8.598, 7.311, 6.96], [0.031, 9.216, 7.364], [6.192, 2.763, 3.717], [0.804, 5.858, 3.153], [7.522, 6.64, 0.257], [10.822, 9.573, 0.292], [10.625, 1.019, 6.598], [4.441, 7.337, 3.463], [3.784, 4.544, 5.005], [7.113, 3.463, 0.344], [8.82, 8.149, 9.273], [1.177, 8.802, 2.99], [5.956, 5.307, 2.054], [0.479, 7.509, 9.493], [1.176, 4.314, 8.308], [2.947, 7.691, 9.426], [8.158, 9.053, 5.192], [0.176, 6.457, 6.9], [5.293, 9.711, 6.633], [9.894, 7.141, 1.206], [8.203, 10.541, 10.491], [9.175, 4.84, 5.815], [4.491, 2.133, 9.27], [1.705, 4.828, 10.684], [2.995, 9.724, 4.637], [2.34, 1.548, 5.138], [1.569, 7.072, 1.02], [9.714, 5.713, 8.896], [6.537, 9.027, 1.152], [4.929, 1.785, 6.406], [7.45, 7.321, 3.12], [7.701, 0.812, 2.488], [3.333, 4.426, 2.251], [7.26, 1.954, 9.208], [8.305, 10.344, 7.484], [7.922, 2.04, 6.213], [3.188, 9.676, 1.151], [9.765, 4.529, 0.885], [9.661, 1.615, 0.939], [2.408, 1.872, 7.86], [1.867, 2.223, 0.034], [6.564, 4.947, 5.211], [8.518, 4.796, 3.313], [1.119, 3.164, 3.268], [3.671, 1.245, 2.741], [9.551, 3.34, 7.96], [5.684, 1.021, 0.901], [1.89, 10.557, 9.707], [4.497, 7.204, 0.512], [2.904, 10.086, 7.365], [0.972, 0.645, 2.068], [5.725, 10.018, 3.746], [6.411, 5.089, 8.178], [10.706, 0.036, 4.315], [3.98, 4.238, 7.6], [9.52, 2.391, 3.869], [6.269, 7.361, 5.683]], "Sn": [[7.127, 8.859, 6.968], [1.161, 0.175, 7.847], [7.826, 5.026, 1.4], [5.782, 7.333, 1.977], [0.444, 1.971, 4.883], [7.612, 1.42, 0.383], [7.875, 3.376, 4.799], [5.15, 5.635, 6.556], [1.841, 8.758, 10.699], [0.471, 0.718, 0.024], [4.359, 0.624, 7.878], [3.245, 5.759, 0.752], [4.596, 8.648, 4.94], [2.497, 10.422, 2.903], [5.67, 1.008, 2.938], [9.716, 0.529, 2.673], [3.301, 2.914, 6.177], [10.843, 5.838, 10.628], [4.172, 8.506, 8.181]], "W": [[10.572, 4.577, 7.22], [0.083, 7.462, 2.739], [10.159, 7.663, 8.038]], "Zn": [[2.191, 4.758, 3.879], [5.059, 4.375, 3.45], [2.452, 2.588, 1.895], [9.674, 10.104, 5.784], [10.34, 3.998, 2.689], [4.999, 10.085, 0.339], [7.356, 6.527, 9.167], [7.537, 9.35, 3.361]], "Zr": [[5.867, 3.564, 9.42], [8.107, 6.592, 4.894], [8.733, 1.398, 7.9], [8.549, 8.799, 0.414], [2.663, 3.373, 9.416]]}}, "run_times": ["r²SCAN response to a field in our DFT code, 4 runs (100 atoms): 30 to 32 s each on one H100."]}